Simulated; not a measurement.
{"formula": "Ba2BiIrO6", "space_group": "P-1", "property": "vacancy", "of": {"defect": "Bi vacancy", "charge": 0}, "method": {"name": "r²SCAN supercell, relaxed in a fixed cell", "program": "dft", "known_error": "In 25 pure metals the vacancy's energy was 0.3 eV from the measured one on average and up to 1.1 eV off, and five vacancies other than O's in compounds with a gap were 0.2 to 1.1 eV too low; no alloy or metallic compound was checked, and of magnetic compounds only two oxides, whose O vacancies were 0.3 and 0.9 eV too high."}, "notes": ["Only the neutral defect was calculated, though in a crystal with a gap a charged one may cost less.", "The values leave out spin–orbit coupling.", "The remaining notes are on the crystal's structure and ground state.", "The crystal's structure is within 0.1 Å of space group R-3.", "The magnetic orders were compared without spin–orbit coupling, which is strong on Ir, and can change which is lowest.", "r²SCAN can choose the wrong magnetic order, or give one to a crystal that really has none."], "caution": "The crystal's structure or ground state is in some doubt; see the notes after the results.", "values": {"formation_energy_with_its_atom_put_in_its_element_eV": null, "element_as": null, "change_of_net_moment_muB": null}, "structure": {"cell": {"a": 5.953, "b": 5.959, "c": 5.962, "alpha": 60.95, "beta": 60.95, "gamma": 60.96}, "sites": [["Ba", "2i", 0.2514, 0.2514, 0.2515], ["Bi", "1a", 0, 0, 0], ["Ir", "1h", 0.5, 0.5, 0.5], ["O", "2i", 0.2287, 0.3105, 0.7301], ["O", "2i", 0.265, 0.7761, 0.687], ["O", "2i", 0.3132, 0.7272, 0.2241]], "relaxed_in": "r²SCAN", "starting_structure": "a calculated one from the Materials Project"}, "ground_state": {"method": "r²SCAN", "program": "dft", "energy_above_hull_meV_per_atom": 20, "magnetic_order": "antiferromagnetic"}, "notes_on_the_results": {"notes": ["Its energy isn't settled. The crystal itself has a lower form, into which the defect lets it relax. With the atom put back, the supercell of 60 atoms relaxes to 4 meV per atom under the crystal, or 0.24 eV in all. There O has moved furthest, by 0.11 Å, and to within 0.1 Å the space group is P-1. In a supercell of 60 atoms that repeats every 10.3 Å, the calculation gave 1.34 eV for the vacancy, against rhombohedral Bi (space group R-3m). The vacancy is set against the supercell relaxed without it, which lies 0.24 eV under the undistorted crystal. The cell's net moment changed by 1.00 μB. A lone vacancy's energy in this crystal may be very different, so nothing here counts as a value. A learned potential (PET-OMat) gave DFT its first guess. Seven further starting structures for DFT had a new bond between two of the vacancy's anions, or one anion moved into the empty site. Those gave no clearly lower form.", "The remaining notes are on the crystal's structure and ground state.", "Without a U, the gap in r²SCAN of a compound with moments on an open d shell can be several times too narrow."]}, "run_times": {"this_property": ["The learned potential PET-OMat, relaxations of a supercell with a vacancy (59 atoms, 1 defect position): 1.7 min on 16 vCPUs (AMD EPYC).", "r²SCAN relaxation in a fixed cell, 9 runs (18 k-points, spin-polarised): from 2.0 min (59 atoms, 12 steps) to 13 min (59 atoms, 19 steps) on 16 vCPUs, summing to 55 min.", "r²SCAN single point, 14 runs (spin-polarised): from 13 s (20 atoms, 54 k-points) to 3.9 min (60 atoms, 48 k-points) on 16 vCPUs, summing to 24 min.", "Together these used 22 vCPU-hours.", "Its runs, timed or not, include those on the perfect crystal, but not any shared ones behind its element's energy."]}}